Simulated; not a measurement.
{"formula": "La5BiS4", "space_group": "C2/m", "property": "band gap", "method": {"name": "HSE06, without phonons or spin–orbit coupling", "program": "dft", "known_error": "In our tests HSE06 closed several narrow gaps, of up to 0.3 eV, and an optical one of 0.75 eV. A zero can also be false where the real crystal has a lower symmetry."}, "notes": ["The calculation keeps the crystal's symmetry, so it could miss a gap that needs orbitals or charges to order, or atoms to pair."], "values": {"band_gap_eV": 0.0, "band_gap_with_spin_orbit_eV": null}, "structure": {"cell": {"a": 14.065, "b": 4.266, "c": 10.443, "beta": 119.32}, "sites": [["La", "2a", 0, 0, 0], ["La", "4i", 0.2069, 0, 0.8176], ["La", "4i", 0.39, 0, 0.6125], ["Bi", "2c", 0, 0, 0.5], ["S", "4i", 0.2044, 0, 0.2924], ["S", "4i", 0.4062, 0, 0.1034]], "relaxed_in": "r²SCAN+rVV10", "starting_structure": "a calculated one from the Alexandria database"}, "ground_state": {"method": "r²SCAN+rVV10", "program": "dft", "energy_above_hull_meV_per_atom": 59, "band_gap_eV": 0.0, "band_gap_with_spin_orbit_eV": 0.0, "magnetic_order": "none"}, "notes_on_the_results": {"notes": ["HSE06 with spin–orbit coupling wasn't run, since so plain a metal would have no gap with it either."]}, "run_times": {"this_property": ["HSE06 single point with band energies (10 atoms, 81 k-points, bands at 13 k-points): 35 s on 16 vCPUs (AMD EPYC)."]}}